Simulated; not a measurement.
{"formula": "HfZrCu2Ga2", "space_group": "P-6m2", "property": "electric field gradients and quadrupole couplings", "method": {"name": "r²SCAN", "program": "dft", "known_error": "In our tests on 74 crystals, 83 quadrupole couplings of various elements lay typically 10% from the measured ones, and within 25% four times in five, though small ones can be far off."}, "notes": ["The gradients are for atoms at rest. Vzz is the tensor's principal value of largest size. A coupling is the size of eQVzz/h, for the isotope's tabulated quadrupole moment Q (Stone, IAEA, INDC(NDS)-0833, 2021).", "Spin–orbit coupling is left out, which can move the gradients at and beside Hf. In our tests it moved some heavy elements' by next to nothing, and Bi's in Bi₂Se₃ by over half."], "caution": "Some of these results are doubtful; see the notes after them.", "structure": {"cell": {"a": 4.144, "c": 6.572}, "sites": [["Hf", "1a", 0, 0, 0], ["Zr", "1b", 0, 0, 0.5], ["Cu", "2h", "1/3", "2/3", 0.202], ["Ga", "2i", "2/3", "1/3", 0.2689]], "relaxed_in": "r²SCAN", "starting_structure": "a calculated one, made by putting other elements into a structure from the Materials Project or the Crystallography Open Database and relaxing it with the learned potential PET-OMat"}, "values": {"sites": {"Hf": {"Vzz_1e21_V_per_m2": -14.4, "asymmetry": 0.0, "isotope": "177Hf", "quadrupole_coupling_size_MHz": 1173, "highest_NQR_line_MHz": 251}, "Zr": {"Vzz_1e21_V_per_m2": -8.84, "asymmetry": 0.0, "isotope": "91Zr", "quadrupole_coupling_size_MHz": 37.6, "highest_NQR_line_MHz": 11.3}, "Cu": {"Vzz_1e21_V_per_m2": -0.64, "asymmetry": 0.0, "Vzz_axis": "along c (towards a neighbouring Cu)", "isotope": "63Cu", "quadrupole_coupling_size_MHz": 3.42, "highest_NQR_line_MHz": 1.71}, "Ga": {"Vzz_1e21_V_per_m2": 9.22, "asymmetry": 0.0, "isotope": "69Ga", "quadrupole_coupling_size_MHz": 38.1, "highest_NQR_line_MHz": 19.1}}}, "ground_state": {"method": "r²SCAN", "program": "dft", "energy_above_hull_meV_per_atom": 0, "magnetic_order": "none"}, "notes_on_the_results": {"notes": ["By Löwdin's projections, Cu's d orbitals hold 9.63 electrons, and dxy + dx²−y² − (dxz + dyz)/2 − dz² is −0.05, with z along the axis of Vzz. These counts move charge from anions to cations, so they compare only between sites with like neighbours, and to about 0.03 electron. A positive imbalance makes Vzz more positive, but uneven p orbitals, which aren't counted, often outweigh it.", "At Hf, Zr and Ga, a coarser mesh of k-points may change the gradient by up to a quarter, or by 0.04 × 10²¹ V/m² where it is small."]}, "run_times": {"this_property": ["r²SCAN single point with electric field gradients (6 atoms, 5,200 k-points): 18 s on 16 vCPUs (AMD EPYC).", "r²SCAN single point with electric field gradients (6 atoms, 2,250 k-points): 46 s on 4 vCPUs (AMD EPYC).", "r²SCAN single point (6 atoms, 1,152 k-points): 25 s on 4 vCPUs (AMD EPYC).", "Together these used 9.5 vCPU-minutes."]}}